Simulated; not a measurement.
{"material": "amorphous SiO₂/largely crystalline HfO₂ with an oxide layer of 50% P and 50% V, at 10.9×10¹⁴ cations/cm²", "family": "thinner and thicker dipole layers between amorphous silica and largely crystalline hafnia", "design": {"dopant": "P", "codopant": "V", "share": 50, "cations": 12}, "added_cations_1e14_per_cm2": {"P": 5.44, "V": 5.44}, "method": "Learned potentials made this structure. NEP89 quenched the two films, and PET-MAD relaxed them, and then, with every mass set to 25 u, melted the middle of the stack at 5000 K, held it at 3200 K for 4.5 ps, cooled it to 1400 K in 9 ps and then to 100 K, and relaxed it. r²SCAN at 500 eV (PAW, Γ point, dipole correction) then relaxed it for up to 12 steps, towards 0.12 eV/Å. Atoms tagged 0 stayed where the potentials put them, and those tagged 2 moved as one body. The undoped stacks' and crystalline oxides' values were calculated beforehand in the DFT code, with the same PAW files. A threshold shift is the vacuum step of a blank, which is the same stack with a layer of HfO₂, less this stack's. In trials with P alone, at eight cations a cell, no chain of bonds joined the silica to the hafnia in 3 of 16 cells. The shift of such a cell is that of two separate faces with the oxide between them, and not of a bonded gate stack. The blank's layer has as many cations as this one. What HSE06 adds to the blank is taken from a blank with eight. No cell was tested for whether bonds still join the silica to the hafnia.", "check_against_measurements": "At this dose the method failed its check. With La, Al and Y, mean shifts from the blank were 0.37 V off, where predicting no shift gives 0.29, though the three came out in the measured order. From the stack with no layer, which wasn't the check's zero, they were 0.20 V off. The measured values were interpolated or scaled from other doses, and the other elements and quantities are unchecked at this one. No measured shift was compared for P. No measured shift was compared for V.", "limits": "There is no silicon channel, gate metal or fixed charge, and the layer was put at the interface by hand. The potentials have no explicit long-range electrostatics. PET-MAD's energies favour large dipoles more than r²SCAN's do, so it probably exaggerates differences between layers. The slab's free faces can set its gap. The melt's height is fixed by an assumed volume for each oxide, which the added thickness mostly repeats.", "note": "This is one small glass. Its step scatters from glass to glass by 0.6 to 1.2 V, depending on the layer, so only the mean of many is a prediction. A state's shares are as the DFT code divides it among the atoms, and another division would give other shares.", "zero_of_the_shifts": "The blank only adds HfO₂ to HfO₂, which should shift nothing, yet its vacuum step lies 0.41 ± 0.05 V from that of the stack with no layer, for an unknown cause. So the zero of these shifts is unsure by about that much, and those from the blank were mostly more negative than the measured ones.", "r2SCAN": {"vacuum_step_hafnia_less_silica_eV": 1.428, "slab_gap_eV": 1.419, "highest_filled_state_shares": {"O": 0.96, "Si": 0.0, "Hf": 0.04, "P": 0.0, "V": 0.0}, "lowest_empty_state_shares": {"O": 0.49, "Si": 0.51, "Hf": 0.0, "P": 0.0, "V": 0.0}, "threshold_shift_V": -3.259, "largest_force_left_eV_per_angstrom": 0.751, "dopants": {"P": {"effective_coordination_number": 3.89, "oxygen_bond_angstrom": 1.533, "share_of_its_oxygens_on_Si": 0.13, "share_of_its_oxygens_on_Hf": 0.35}, "V": {"effective_coordination_number": 3.59, "oxygen_bond_angstrom": 1.713, "share_of_its_oxygens_on_Si": 0.04, "share_of_its_oxygens_on_Hf": 0.5}}, "Si_O_Si_bridges": 45, "oxygens_on_one_Si": 5, "O_O_bonds": 0}, "structure_from_the_learned_potentials": {"cell_angstrom": [10.5, 10.5, 32.0], "elements": "O Si O Si O O O Si Si Si Si O O O O O O O Si O O O O O O O O Si Si O O O Si Si Si Si O O O O O Si O Si Si O O Si O O O Si Si Si O O Si O O O O O O O O O O Si Si O O Si O O O Hf Hf O O O O Hf Hf O O Hf O O O Hf Hf O Hf O O O O O O Hf Hf Hf O Hf Hf O O O O O O O O O Hf Hf Hf O O O O Hf Hf O O O Hf O O Hf O Hf Hf O Hf O O O O Hf O O O O O O O O O O O P O O O P O O O O O V V P P O O O V O O O O O O O V O O P O P O V O V", "tags": "000111001000100001110011001000101100001100001110000111111100111110111110122111221122221221111121112222111211111111122221222222111121212122122222111111111111111111111111111111111111111111", "positions_angstrom": [[5.39, 8.342, 5.827], [2.246, 3.444, 5.911], [2.34, 6.485, 7.895], [3.885, 7.872, 11.244], [9.154, 5.314, 10.657], [6.196, 10.065, 12.89], [1.194, 2.421, 5.193], [0.856, 8.887, 6.409], [8.966, 4.191, 9.473], [4.861, 2.137, 6.525], [2.404, 6.354, 6.266], [0.125, 1.775, 7.518], [2.564, 7.911, 10.208], [1.341, 10.381, 5.972], [5.27, 7.155, 8.142], [6.27, 3.005, 6.537], [5.158, 4.375, 8.386], [3.248, 3.563, 10.185], [1.232, 1.21, 11.153], [6.317, 7.576, 13.487], [3.773, 2.955, 5.618], [7.704, 4.504, 8.421], [8.884, 9.742, 12.471], [3.245, 4.198, 12.825], [3.962, 6.274, 5.897], [1.108, 8.76, 8.007], [4.073, 6.332, 11.789], [6.443, 4.4, 7.39], [5.823, 9.786, 6.441], [7.312, 9.922, 5.852], [7.397, 10.269, 10.405], [1.628, 7.661, 5.671], [4.136, 5.507, 13.184], [7.106, 2.652, 11.018], [0.986, 2.712, 8.498], [5.941, 8.342, 8.998], [6.418, 5.698, 6.398], [5.719, 9.681, 8.069], [1.537, 2.517, 11.973], [9.786, 9.232, 10.063], [4.353, 1.982, 8.076], [0.433, 1.247, 6.015], [5.031, 0.62, 5.967], [8.786, 10.09, 6.404], [10.109, 9.113, 11.634], [5.176, 8.375, 10.4], [3.978, 8.726, 12.635], [1.553, 7.498, 8.908], [9.752, 8.802, 6.141], [9.444, 0.815, 5.553], [1.853, 4.984, 5.576], [2.343, 3.936, 11.53], [0.025, 6.156, 10.966], [5.342, 8.871, 13.634], [0.844, 10.306, 11.753], [2.782, 7.713, 16.404], [7.466, 10.461, 12.036], [5.707, 2.473, 10.229], [0.121, 3.906, 9.146], [8.699, 10.322, 8.02], [7.554, 8.112, 9.086], [3.092, 5.215, 16.798], [6.902, 4.093, 11.758], [0.296, 6.732, 9.489], [1.396, 1.515, 9.612], [2.088, 3.343, 7.51], [10.433, 7.527, 11.926], [8.365, 9.5, 9.349], [4.57, 3.118, 9.246], [8.444, 2.785, 10.101], [7.506, 1.577, 12.133], [5.295, 6.881, 6.541], [5.933, 9.742, 20.77], [7.711, 0.614, 26.803], [7.382, 9.364, 24.989], [4.696, 5.935, 22.609], [7.052, 4.07, 21.292], [0.741, 7.741, 23.113], [10.151, 0.619, 26.752], [4.854, 9.37, 24.793], [7.398, 9.204, 17.555], [1.84, 4.31, 21.481], [1.02, 4.114, 25.278], [2.46, 4.113, 26.805], [4.901, 7.618, 26.751], [8.856, 5.864, 26.378], [0.389, 1.06, 20.63], [7.71, 4.114, 26.807], [2.133, 2.364, 24.99], [7.154, 0.947, 20.425], [8.918, 10.408, 17.402], [4.074, 8.158, 20.612], [4.542, 2.386, 22.732], [6.284, 0.522, 23.163], [2.46, 0.613, 26.804], [0.066, 0.605, 16.344], [1.373, 9.441, 21.373], [8.456, 10.16, 21.582], [7.383, 2.365, 24.991], [3.605, 5.863, 26.379], [3.606, 9.362, 26.378], [6.27, 4.115, 25.279], [0.711, 6.129, 21.15], [9.926, 6.096, 22.728], [10.181, 9.454, 22.602], [2.132, 9.364, 24.99], [3.16, 5.759, 20.766], [6.06, 7.477, 23.084], [8.737, 7.989, 22.798], [2.574, 2.273, 21.531], [0.767, 4.463, 23.134], [3.547, 4.159, 22.744], [6.039, 4.057, 23.097], [0.082, 3.6, 20.704], [4.264, 5.467, 19.075], [1.019, 0.614, 25.279], [8.856, 2.364, 26.38], [10.151, 4.119, 26.748], [10.105, 2.371, 24.794], [9.269, 6.006, 15.423], [7.711, 7.614, 26.804], [1.02, 7.614, 25.276], [8.856, 9.364, 26.379], [2.46, 7.612, 26.802], [10.104, 9.373, 24.792], [10.104, 5.873, 24.793], [6.964, 9.199, 22.65], [8.69, 1.018, 19.028], [5.762, 2.293, 21.15], [2.151, 7.556, 21.383], [2.133, 5.863, 24.99], [5.65, 8.464, 17.037], [6.27, 7.614, 25.278], [0.895, 0.589, 23.122], [6.269, 0.613, 25.278], [8.393, 2.346, 21.219], [7.383, 5.863, 24.992], [10.151, 7.619, 26.749], [3.253, 7.179, 22.93], [3.605, 2.363, 26.38], [4.855, 2.37, 24.796], [4.9, 4.118, 26.751], [4.901, 0.616, 26.75], [4.854, 5.873, 24.794], [10.433, 9.384, 18.402], [4.928, 3.687, 18.46], [8.414, 5.263, 21.876], [2.239, 4.046, 19.073], [1.303, 6.044, 15.181], [5.08, 9.131, 15.195], [6.222, 1.55, 18.609], [0.042, 6.164, 16.177], [3.518, 0.103, 20.42], [6.75, 3.304, 16.847], [0.156, 7.547, 16.807], [6.302, 3.043, 18.314], [0.33, 5.08, 17.225], [2.16, 0.654, 14.864], [7.98, 5.681, 13.335], [7.366, 3.326, 14.065], [7.32, 3.744, 19.218], [9.881, 2.209, 20.142], [7.947, 2.663, 15.673], [2.762, 6.325, 15.832], [4.504, 9.499, 20.061], [6.727, 6.945, 16.016], [5.609, 5.391, 20.709], [7.929, 1.005, 15.908], [1.298, 3.586, 17.76], [3.485, 0.496, 22.982], [1.236, 5.131, 11.409], [3.608, 6.293, 14.498], [4.76, 9.531, 18.566], [2.174, 10.194, 17.249], [0.044, 2.747, 18.41], [9.412, 3.168, 15.945], [7.706, 7.139, 14.689], [8.475, 8.524, 14.877], [5.08, 6.868, 18.097], [1.593, 0.767, 16.213], [5.573, 4.922, 13.646], [7.018, 4.551, 13.236], [1.988, 2.232, 16.813], [2.246, 0.586, 21.893], [1.965, 7.887, 19.064], [1.32, 8.663, 17.784]]}, "structure_after_r2SCAN": {"cell_angstrom": [10.5, 10.5, 32.0], "elements": "O Si O Si O O O Si Si Si Si O O O O O O O Si O O O O O O O O Si Si O O O Si Si Si Si O O O O O Si O Si Si O O Si O O O Si Si Si O O Si O O O O O O O O O O Si Si O O Si O O O Hf Hf O O O O Hf Hf O O Hf O O O Hf Hf O Hf O O O O O O Hf Hf Hf O Hf Hf O O O O O O O O O Hf Hf Hf O O O O Hf Hf O O O Hf O O Hf O Hf Hf O Hf O O O O Hf O O O O O O O O O O O P O O O P O O O O O V V P P O O O V O O O O O O O V O O P O P O V O V", "tags": "000111001000100001110011001000101100001100001110000111111100111110111110122111221122221221111121112222111211111111122221222222111121212122122222111111111111111111111111111111111111111111", "positions_angstrom": [[5.39, 8.342, 5.827], [2.246, 3.444, 5.911], [2.34, 6.485, 7.895], [3.822, 7.973, 11.195], [9.152, 5.344, 10.646], [6.15, 10.078, 12.752], [1.194, 2.421, 5.193], [0.856, 8.887, 6.409], [8.97, 4.207, 9.489], [4.861, 2.137, 6.525], [2.404, 6.354, 6.266], [0.125, 1.775, 7.518], [2.536, 7.98, 10.15], [1.341, 10.381, 5.972], [5.27, 7.155, 8.142], [6.27, 3.005, 6.537], [5.158, 4.375, 8.386], [3.252, 3.606, 10.167], [1.235, 1.261, 11.21], [5.898, 7.627, 13.474], [3.773, 2.955, 5.618], [7.704, 4.504, 8.421], [8.896, 9.88, 12.406], [3.234, 4.289, 12.795], [3.962, 6.274, 5.897], [1.108, 8.76, 8.007], [3.967, 6.452, 11.757], [6.443, 4.4, 7.39], [5.823, 9.786, 6.441], [7.312, 9.922, 5.852], [7.42, 10.375, 10.368], [1.628, 7.661, 5.671], [4.026, 5.666, 13.174], [7.049, 2.716, 11.023], [0.986, 2.712, 8.498], [5.941, 8.342, 8.998], [6.418, 5.698, 6.398], [5.719, 9.681, 8.069], [1.502, 2.628, 11.928], [9.772, 9.221, 10.052], [4.353, 1.982, 8.076], [0.433, 1.247, 6.015], [5.031, 0.62, 5.967], [8.786, 10.09, 6.404], [10.11, 9.168, 11.625], [5.153, 8.403, 10.374], [3.806, 8.946, 12.485], [1.553, 7.498, 8.908], [9.752, 8.802, 6.141], [9.444, 0.815, 5.553], [1.853, 4.984, 5.576], [2.332, 4.011, 11.512], [0.006, 6.211, 10.963], [5.134, 9.044, 13.522], [0.863, 10.306, 11.664], [2.13, 8.155, 15.798], [7.452, 10.547, 12.01], [5.691, 2.442, 10.193], [0.121, 3.906, 9.146], [8.699, 10.322, 8.02], [7.545, 8.14, 9.107], [2.733, 5.894, 16.808], [6.723, 4.199, 11.635], [0.283, 6.744, 9.467], [1.392, 1.564, 9.648], [2.088, 3.343, 7.51], [10.42, 7.577, 11.913], [8.364, 9.527, 9.364], [4.557, 3.125, 9.248], [8.424, 2.83, 10.151], [7.412, 1.662, 12.163], [5.295, 6.881, 6.541], [5.349, 10.082, 20.472], [7.104, 1.096, 26.479], [6.776, 9.846, 24.666], [4.157, 6.402, 22.377], [6.43, 4.589, 20.976], [0.153, 8.216, 22.74], [9.545, 1.1, 26.428], [4.248, 9.852, 24.47], [7.197, 9.746, 17.364], [1.102, 4.735, 21.053], [0.414, 4.596, 24.955], [1.854, 4.594, 26.481], [4.295, 8.1, 26.428], [8.25, 6.346, 26.055], [-0.412, 1.455, 20.723], [7.104, 4.596, 26.483], [1.527, 2.846, 24.667], [6.435, 1.427, 20.399], [8.544, 11.132, 17.182], [3.485, 8.485, 20.093], [3.835, 2.945, 22.423], [5.793, 1.019, 22.737], [1.854, 1.095, 26.481], [-0.618, 0.841, 15.556], [0.816, 9.878, 20.971], [7.862, 10.62, 21.323], [6.776, 2.847, 24.668], [2.999, 6.345, 26.056], [3.0, 9.844, 26.054], [5.664, 4.597, 24.956], [-0.024, 6.578, 20.78], [9.294, 6.601, 22.424], [9.632, 9.948, 22.249], [1.526, 9.846, 24.666], [2.204, 6.094, 19.928], [5.442, 7.955, 22.795], [8.157, 8.453, 22.508], [1.915, 2.682, 21.188], [0.105, 4.901, 22.731], [2.876, 4.698, 22.244], [5.401, 4.565, 22.799], [-0.501, 4.006, 19.929], [3.835, 6.097, 18.744], [0.413, 1.096, 24.955], [8.25, 2.846, 26.056], [9.545, 4.601, 26.425], [9.499, 2.853, 24.471], [8.898, 6.044, 15.194], [7.105, 8.095, 26.48], [0.414, 8.096, 24.953], [8.25, 9.846, 26.055], [1.854, 8.094, 26.479], [9.498, 9.855, 24.469], [9.498, 6.354, 24.469], [6.424, 9.628, 22.381], [7.946, 1.457, 18.942], [5.066, 2.861, 20.891], [1.482, 7.947, 20.846], [1.526, 6.344, 24.666], [5.487, 8.975, 16.87], [5.664, 8.096, 24.955], [0.437, 0.94, 22.86], [5.663, 1.095, 24.954], [7.747, 2.901, 20.988], [6.777, 6.345, 24.669], [9.545, 8.101, 26.426], [2.574, 7.465, 22.335], [2.999, 2.845, 26.057], [4.249, 2.851, 24.472], [4.294, 4.6, 26.428], [4.295, 1.097, 26.427], [4.248, 6.354, 24.471], [9.972, 9.83, 17.814], [4.261, 4.201, 18.234], [7.769, 5.78, 21.562], [1.719, 3.664, 18.512], [0.929, 6.077, 15.036], [4.819, 9.481, 15.015], [5.517, 2.006, 18.508], [-0.357, 6.163, 16.026], [2.981, 0.465, 20.088], [5.915, 3.538, 16.569], [-0.292, 7.509, 16.713], [5.581, 3.465, 18.116], [-0.144, 5.007, 16.992], [1.422, 0.914, 14.046], [7.732, 6.011, 12.989], [7.426, 3.679, 13.923], [6.655, 4.239, 18.888], [9.19, 2.512, 19.914], [7.226, 2.912, 15.58], [2.322, 6.683, 15.615], [3.964, 9.874, 19.687], [6.582, 7.33, 15.968], [4.948, 5.924, 20.484], [7.152, 1.266, 15.603], [0.578, 3.344, 17.449], [2.986, 0.976, 22.624], [1.239, 5.213, 11.373], [3.301, 6.412, 14.402], [4.304, 10.003, 18.207], [1.567, 10.535, 16.461], [-0.382, 2.107, 18.145], [8.555, 3.228, 16.403], [7.456, 7.294, 14.573], [8.243, 8.667, 14.543], [4.879, 7.418, 17.85], [0.904, 1.012, 15.424], [5.467, 5.054, 13.618], [6.895, 4.8, 13.06], [1.246, 2.478, 16.013], [1.719, 0.99, 21.555], [1.504, 8.464, 18.547], [0.809, 9.008, 17.2]]}, "run_times": ["melt and quench of 2 cells with the learned potential PET-MAD, 64 runs (186 atoms): 2,482 to 6,458 s each on 4 vCPUs (AMD EPYC, Intel Xeon).", "r²SCAN relaxation, 127 runs (186 atoms): 178 to 1,046 s each on 16 vCPUs (AMD EPYC, Intel Xeon).", "HSE06 single point, 4 runs (186 atoms): 775 to 1,343 s each on 16 vCPUs (AMD EPYC, Intel Xeon)."]}